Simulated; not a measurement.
{"formula": "Ba2Sr3As4", "space_group": "P2_1/c", "property": "point defect", "of": {"defect": "Se on As's site", "site": ["As", "4e", 0.3954, 0.5349, 0.6785]}, "method": {"name": "HSE06 supercell at one k-point, with the atoms held where r²SCAN+rVV10 left them after a search in PBEsol, and corrected for its size", "program": "VASP 6.6.1, with our DFT code for the band gap and the permittivities, and pydefect 0.10.1 for the correction", "known_error": "Twenty donors' levels were 0.13 eV from measured ones on average, but the eight deeper than 0.1 eV were 0.3 off and the worst 1.2."}, "notes": ["Only the nearest neighbours are listed, so longer bonds may be left out."], "caution": "Some of these results are doubtful; see the notes after them.", "structure": {"cell": {"a": 8.911, "b": 8.352, "c": 8.284, "beta": 114.13}, "sites": [["Ba", "4e", 0.3058, 0.1785, 0.4529], ["Sr", "2a", 0, 0, 0], ["Sr", "4e", 0.2854, 0.6516, 0.288], ["As", "4e", 0.003, 0.1085, 0.6097], ["As", "4e", 0.3954, 0.5349, 0.6785]], "relaxed_in": "r²SCAN+rVV10", "starting_structure": "a guess, made by putting other elements into another crystal's structure, and relaxing or resizing it with learned potentials"}, "values": {"host_band_gap_eV": 1.29, "stable_charges": null, "transition_levels": [{"charges": "+1/-1", "above_valence_band_eV": null, "below_conduction_band_eV": null}]}, "ground_state": {"method": "r²SCAN+rVV10", "program": "our DFT code", "energy_above_hull_meV_per_atom": 0, "magnetic_order": "none"}, "notes_on_the_results": {"notes": ["Charges from +1 to −1 were calculated, in a supercell of 54 atoms whose images lie 11.8 Å apart. There, at one k-point, VASP relaxed ten defect structures with PBEsol, and then, with r²SCAN+rVV10, the best at each charge that the defect held. A relaxation stops, often at its first step in the second functional, once it is predicted to gain under 4 meV more in the first or 8 meV in the second, and that gain is counted. One that runs out of steps may have up to 50 meV left. The size correction (after Kumagai and Oba) uses a static permittivity of 18 to 21 by axis. Of two sites it is on the one that is lowest at a charge of +1, by 1.19 eV in PBEsol. Its other charges were started only there, and on another site its levels may differ.", "VASP then ran HSE06 on two of the defect's structures and on the perfect cell, with the atoms held. Those are the states that were stable in r²SCAN or might become so, and the hybrid hasn't tested any other charge. The valence-band top is the perfect cell's highest level, moved by r²SCAN's step from its k-point to the true top, and the gap of 1.3 eV is HSE06's by our DFT code.", "The study in r²SCAN has these doubts. At a charge of −1, but for the move of the conduction-band bottom to HSE06's, electrons are bound hardly more deeply than in the perfect crystal, if at all, and may lie on the host. So that charge isn't counted. Whether a charge more negative than +1 is stable isn't known, since that turns on an energy that this method can't give. The hybrid ran only on its structures, so a level beside a charge of −1 isn't settled here either.", "As the Fermi level rises through the gap, the defect's charge seems to go from +1 to −1. (+1/−1) isn't settled: at a charge of 0, its electron might trap itself in so polar a crystal, and no distortion that would trap it was calculated. Whatever that state's energy, the charges +1 and −1 cross 0.82 eV above the valence-band top and 0.47 eV below the conduction-band bottom, so the donor level is at least that deep. The charge of −1 may not be stable at all, since the state at a charge of 0 may lie lower.", "Counting from the valence-band top, the study from r²SCAN+rVV10's energies, in the same gap, has (+1/−1) unsettled at 0.76 eV. Not all of that study's levels are settled.", "At a charge of +1, it has 4 Sr at 3.08 to 3.27 Å and 3 Ba at 3.27 to 3.45 Å, where As had 4 Sr at 3.06 to 3.23 Å and 3 Ba at 3.23 to 3.43 Å. At a charge of −1, it has 4 Sr at 3.16 to 3.31 Å and 3 Ba at 3.28 to 3.46 Å, where As had 4 Sr at 3.06 to 3.23 Å and 3 Ba at 3.23 to 3.43 Å.", "The remaining notes are on the crystal's structure and ground state.", "At its size, the gap in r²SCAN+rVV10 is typically 20 to 40% too narrow, by our tests, and can be under half the real one."]}, "run_times": {"this_property": ["Our DFT code, r²SCAN single point (18 atoms, 16 k-points): 13 s on 4 vCPUs (Intel Xeon).", "Our DFT code, r²SCAN single point (18 atoms, 72 k-points): 20 s on 16 vCPUs (Intel Xeon).", "Our DFT code, r²SCAN single point with band energies, 4 runs (18 atoms, 16 k-points): from 10 s (bands at 20 k-points) to 20 s (bands at 55 k-points) on 16 vCPUs (Intel Xeon), summing to 61 s.", "Our DFT code, r²SCAN single point with band energies, 3 runs (18 atoms): from 24 s (16 k-points, bands at 5 k-points) to 43 s (36 k-points, bands at 4 k-points) on 4 vCPUs (Intel Xeon), summing to 92 s.", "Our DFT code, HSE06 single point with band energies (18 atoms, 36 k-points, bands at 7 k-points): 10 min on 32 vCPUs (Intel Xeon).", "Our DFT code, r²SCAN DFPT Γ-point phonons, permittivity and Born charges with their ground state (18 atoms, 40 k-points, 192-point k-mesh for the field's response in a reduced basis): 27 min on 16 vCPUs (Intel Xeon).", "pydefect, finite-size charge corrections, 11 runs: 2 to 3 s each on 4 vCPUs (AMD EPYC), summing to 26 s.", "Its runs, timed or not, include those on the perfect crystal, and the semilocal search for the defect's structures."]}}